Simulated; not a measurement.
{"formula": "NaGaTe2", "space_group": "I4/mcm", "property": "orbital make-up of the electronic states", "method": {"name": "r²SCAN+rVV10, with Löwdin's projections of the states", "program": "our DFT code", "known_error": "In our tests on 61 crystals, our DFT code and VASP agreed within 0.05 eV on a centre and 1 point on a share nine times in ten, but another choice of orbitals often changes a share by 10 to 60% of itself, and typically moves a centre by 0.1 eV, or by 0.3 for an early metal's d and 0.7 for a metal's p."}, "notes": ["Our DFT code projects the states on free atoms' orbitals, made orthogonal by Löwdin's method, and our own script averages over energy, so counts and shares are approximate.", "A shell's centre is the mean energy of the middle 80% of its filled states, over all its element's atoms, and its marks are the means around their 10% and 90% points. Its count includes its share of the bonds, so a formally empty shell has one too.", "Energies are from the valence-band top, and states are counted down to −17 eV. A shell may have gaps between its marks, so its centre is a mean and needn't be a level. Weight in a distant band can pull a mark far out, and the centre too.", "The shares of the highest filled and the lowest empty state are means over any states that are degenerate with them. Those within 0.3 eV can differ, since a flatter band nearby can outweigh that state.", "The rest of the states lies in shells that aren't named, such as most elements' outer s, or in no orbital, as between the atoms. Most metals' empty p shells aren't projected on, so their neighbours' counts and shares take in part of that weight.", "These states are calculated without spin–orbit coupling, which would split Te 5p."], "caution": "The crystal's structure or ground state is in some doubt; see the notes after the results.", "values": {"filled_shells": {"Ga 4s": {"electrons_per_atom": 1.2, "centre_eV": -6.64, "lower_mark_eV": -11.7, "upper_mark_eV": -3.8}, "Ga 4p": {"electrons_per_atom": 1.9, "centre_eV": null, "lower_mark_eV": null, "upper_mark_eV": -1.3}, "Te 5s": {"electrons_per_atom": 1.7, "centre_eV": -10.57, "lower_mark_eV": -11.8, "upper_mark_eV": -6.3}, "Te 5p": {"electrons_per_atom": 4.5, "centre_eV": -2.05, "lower_mark_eV": -4.8, "upper_mark_eV": -0.6}}, "shares_within_0.3_eV_of_the_valence_band_top_percent": {"Te 5p": 96, "Ga 4p": 2, "Te 5s": 1, "the rest": 2}, "shares_within_0.3_eV_of_the_conduction_band_bottom_percent": {"Ga 4s": 44, "Te 5p": 41, "Ga 4p": 2, "the rest": 12}, "shares_of_the_highest_filled_state_percent": {"Te 5p": 97, "Ga 4p": 1, "Te 5s": 1, "the rest": 1}, "shares_of_the_lowest_empty_state_percent": {"Ga 4s": 47, "Te 5p": 39, "the rest": 13}}, "structure": {"cell": {"a": 8.159, "c": 6.807}, "sites": [["Na", "4a", 0, 0, 0.25], ["Ga", "4b", 0, 0.5, 0.25], ["Te", "8h", 0.1755, 0.6755, 0]], "relaxed_in": "r²SCAN+rVV10", "starting_structure": "a calculated one from the Materials Project"}, "ground_state": {"method": "r²SCAN+rVV10", "program": "our DFT code", "energy_above_hull_meV_per_atom": 0, "magnetic_order": "none"}, "notes_on_the_results": {"notes": ["Part of Ga 4p lies far down, among the s bands, which pull its lower mark down to −11.0 eV, and can pull its centre too, which comes out at −4.79 eV, so neither is given as a value.", "The remaining notes are on the crystal's structure and ground state.", "An estimate puts this formula's other structure higher. It rests on a stored DFT result in our DFT code's r²SCAN, shifted by a fit to the scale of our DFT code's r²SCAN+rVV10. Only the shift depends on a structure that a learned potential relaxed.", "In r²SCAN+rVV10, a gap as narrow as this crystal's is often half the real one, or less."]}, "run_times": {"this_property": ["Our DFT code, r²SCAN+rVV10 single point with density of states (8 atoms, 6×6×6 k-mesh, 11×11×11 k-mesh for the density of states): 15 s on 16 vCPUs (AMD EPYC)."]}}